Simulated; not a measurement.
{"title": "an adsorbed RuF₃ taking F from the terrace, and leaving as RuF₄, on RuAl(110) with 4 F on the cell's terrace", "sort": "a metal adatom's uptake of a ligand, and its desorption", "process": "chemical etching, by neutral molecules or atoms in a vacuum, with no ions, light or solvent", "equation": "*RuF₃ + *F → RuF₄(g)", "notation": "A star marks an atom or group that is bound to the metal, and (g) one molecule in the gas. The adatom is written with every ligand that touches it, whether or not that also touches the terrace.", "surface": "RuAl(110), with one Ru adatom as *RuF₃, and 4 further F on the terrace in each cell (4.0 per nm²). A learned potential relaxed 240 arrangements, and DFT 3 of the lowest that have just those ligands on the adatom, a further F near it and a whole terrace. The lowest that kept those ligands and the terrace in DFT is used, and another form may be lower.", "series": [{"series": "A metal's adatom takes a ligand from the terrace and desorbs (the element that it takes: F; the atoms of that element that it already has: 3; its other ligands, which are O atoms: 0; the atoms of that element on the cell's terrace: 4)", "what_changes": "the metal and its face", "here": "Ru on RuAl(110)"}, {"series": "A metal's adatom takes a ligand from the terrace and desorbs (the metal and its face: Ru on RuAl(110); the atoms of that element that it already has: 3; its other ligands, which are O atoms: 0; the atoms of that element on the cell's terrace: 4)", "what_changes": "the element that it takes", "here": "F"}, {"series": "A metal's adatom takes a ligand from the terrace and desorbs (the metal and its face: Ru on RuAl(110); the element that it takes: F; its other ligands, which are O atoms: 0; the atoms of that element on the cell's terrace: 4)", "what_changes": "the atoms of that element that it already has", "here": 3}, {"series": "A metal's adatom takes a ligand from the terrace and desorbs (the metal and its face: Ru on RuAl(110); the element that it takes: F; the atoms of that element that it already has: 3; its other ligands, which are O atoms: 0)", "what_changes": "the atoms of that element on the cell's terrace", "here": 4}], "method": {"slab": "The slab was cut from the bulk crystal, with 4 atomic layers. The lowest 2 are held at the bulk's places. For this record DFT relaxed all but the 32 held atoms of the slab's 72 (Al₃₂Ru₃₃F₇), in a periodic cell of 11.91 by 10.31 Å at 125° (1.00 nm²) that is 22.5 Å high.", "dft": "Plane-wave PAW DFT, with a cutoff of 570 eV (around which the plane waves fade out), a 3×3 mesh of k-points centred on Γ, Gaussian smearing of 0.2 eV and a dipole correction. Each gas is one molecule in a box, at the same cutoff. Structures were converged on r²SCAN+rVV10's own forces, to 0.03 eV/Å unless a doubt says otherwise, by our optimiser, in which a learned potential only chooses the next point. Each energy is then a single point with a search for lower electronic states, magnetic ones included. The values in rev-vdW-DF2 and RPBE are such single points on r²SCAN+rVV10's structures, and not those methods' own minima or saddles. RPBE has no dispersion term, so can put a state that dispersion binds, as it does a large adsorbed molecule, far too high.", "search": "Paths were searched with the potential PET-MAD (PET-MAD-S 1.6, learned from r²SCAN without spin), with D3(BJ) added. From 4 choices of reacting atoms it relaxed 376 poses with the bonds half made, tried to climb from 3 of them to saddles, and drove the bonds from 40 other starts, and found 40 paths, repeats included. The choices were of these sorts: with F pulled along the terrace; with F pulled off the terrace. 7 of the lowest paths were then tried in DFT. The record gives the lowest, preferring those without side reactions. Each saddle has a negative curvature in DFT, and was followed down on both sides. A lower path, or another reaction altogether, may exist. Beside those counts, a second search from 40 new starts, with another learned potential, offered DFT two further paths. A further search with the first potential set a terrace's F down all around the group, and pulled it in from 4 places where it came to rest. That gave no path, or none that looked clearly better, for DFT to follow. Lastly, a learned potential tried 261 hops, turns and uptakes, in search of a lower route, with any minima that the terrace's symmetry or an exchange of like atoms relates taken as one. That gave none.", "zero_point_terms": "They are harmonic, from the vibrations of 9 atoms at and around the reacting bonds, with all the others held.", "warnings": "The optimiser's points go through the program's interface for dynamics, which can warn of a trajectory's energy whenever the search jumps to an unrelated structure. A real change of electronic state at a given structure shows against its single point, and is then listed as a doubt."}, "known_errors": ["This sort of step hasn't been checked against measurements. In a related check of 14 measured bonds of H, O, Cl and I atoms to metals, r²SCAN+rVV10 overbound by a mean 12% (28% in the four with a halogen), where RPBE erred by 5%.", "In 25 such steps whose site and path were searched again, from other seeds and harder, the barrier moved by a mean 0.09 eV (16%). It fell by 0.1 to 0.2 eV in four, and rose by 0.1 to 0.5 eV in six. ", "Energies are electronic ones, extrapolated to no smearing, with no zero-point, thermal or entropy terms and no spin–orbit coupling. They hold for this slab and coverage, and the slab's size wasn't varied for this case.", "The adatom stands for one that a step edge, an ion or earlier etching has supplied, and the cost of making it isn't included. Real metals often etch through a thicker reacted layer, or as dimers and trimers, which weren't calculated."], "doubts": ["The leaving molecule has an open shell, for which semilocal DFT without spin–orbit coupling is less sure. That bears only on the energies to the gas.", "Some of these results are doubtful; see the notes after them."], "reacting_bonds": {"mechanism_searched": "The adatom binds one more F, which may also stay bound to the terrace. The path ends at the adsorbed RuF₄, if that has a minimum, and the desorption is then given only as an energy.", "bonds_to_form": ["Ru65–F69"], "bonds_free_to_break_or_stay": ["Al60–F69", "Ru52–F69"]}, "outcome": "Two saddles were found on the path. The step's largest rise is from the surface before the step to the products apart. At the path's end the new ligand is on 1 terrace atom.", "values": [{"quantity": "barrier", "definition": "The energy of saddle 2 less that of the surface before the step. It's the path's largest rise from a minimum to a later saddle.", "eV": {"r²SCAN+rVV10": 1.11, "rev-vdW-DF2": 1.08, "RPBE": 1.14}, "agreement": "The slab's 2 methods with dispersion span 0.03 eV, or 3% of r²SCAN+rVV10's value.", "zero_point_term_to_add_eV": {"r²SCAN+rVV10": -0.03}}, {"quantity": "reverse barrier", "definition": "The energy of saddle 2 less that of the path's end. It's the largest such rise on the way back from the path's end, from a minimum that has the new bond, and before any clearly lower one that lacks it.", "eV": {"r²SCAN+rVV10": 0.07, "rev-vdW-DF2": 0.03, "RPBE": -0.01}, "agreement": "The slab's 2 methods with dispersion span 0.04 eV.", "zero_point_term_to_add_eV": {"r²SCAN+rVV10": -0.01}}, {"quantity": "largest rise", "definition": "Each method's own largest rise from one state to a later one, between the reactants and the products, among the states that it calculated. In r²SCAN+rVV10 it's from the surface before the step to the products apart.", "eV": {"r²SCAN+rVV10": 5.73, "rev-vdW-DF2": 5.66, "RPBE": 3.98}, "agreement": "The slab's 2 methods with dispersion span 0.07 eV, or 1% of r²SCAN+rVV10's value.", "zero_point_term_to_add_eV": {"r²SCAN+rVV10": -0.05}}, {"quantity": "reaction energy", "definition": "The energy of the products apart less that of the surface before the step. It's negative where the step releases energy. The surface after is the lowest of 6 relaxed forms.", "eV": {"r²SCAN+rVV10": 5.73, "rev-vdW-DF2": 5.66, "RPBE": 3.98}, "agreement": "The slab's 2 methods with dispersion agree on the sign, and span 0.07 eV, or 1% of r²SCAN+rVV10's value. RPBE, without dispersion, has the same sign as r²SCAN+rVV10.", "zero_point_term_to_add_eV": {"r²SCAN+rVV10": -0.05}}, {"quantity": "reaction energy before anything leaves", "definition": "The energy of the path's end less that of the surface before the step. The path's end may not be the adsorbed product's lowest form.", "eV": {"r²SCAN+rVV10": 1.04, "rev-vdW-DF2": 1.05, "RPBE": 1.15}, "agreement": "The slab's 2 methods with dispersion agree on the sign, and span 0.01 eV, or 1% of r²SCAN+rVV10's value. RPBE, without dispersion, has the same sign as r²SCAN+rVV10.", "zero_point_term_to_add_eV": {"r²SCAN+rVV10": -0.01}}, {"quantity": "desorption energy of what leaves", "definition": "The energy of the products apart less that of the path's end. It includes the surface's relaxation afterwards, and no barrier to it was searched for. The path's end may not be the adsorbed product's lowest form.", "eV": {"r²SCAN+rVV10": 4.69, "rev-vdW-DF2": 4.61, "RPBE": 2.83}, "agreement": "The slab's 2 methods with dispersion agree on the sign, and span 0.08 eV, or 2% of r²SCAN+rVV10's value. RPBE, without dispersion, has the same sign as r²SCAN+rVV10.", "zero_point_term_to_add_eV": {"r²SCAN+rVV10": -0.04}}, {"quantity": "reaction energy to the lowest adsorbed product found", "definition": "The energy of the lowest adsorbed product of a separate search, to which no path was calculated, less that of the surface before the step. In it the adatom is on 1 terrace atom, and has F at 2.05 Å (on 1 terrace atom), F at 2.06 Å (on 1 terrace atom), F at 2.07 Å (on 1 terrace atom) and F at 2.08 Å (on 1 terrace atom).", "eV": {"r²SCAN+rVV10": 0.15, "rev-vdW-DF2": 0.09, "RPBE": 0.09}, "agreement": "The slab's 2 methods with dispersion agree on the sign, and span 0.06 eV, or 40% of r²SCAN+rVV10's value. RPBE, without dispersion, has the same sign as r²SCAN+rVV10."}, {"quantity": "desorption energy from the lowest adsorbed product found", "definition": "The energy of the products apart less that of this adsorbed product. No barrier to it was searched for.", "eV": {"r²SCAN+rVV10": 5.58, "rev-vdW-DF2": 5.57, "RPBE": 3.89}, "agreement": "The slab's 2 methods with dispersion agree on the sign, and span 0.01 eV, or 0% of r²SCAN+rVV10's value. RPBE, without dispersion, has the same sign as r²SCAN+rVV10."}], "rate_constants": {"about": "log₁₀ of rates in s⁻¹ over one saddle at one site, by harmonic transition-state theory. Each takes its method's energies, and r²SCAN+rVV10's quantum vibrations of the atoms that the zero-point terms cover, with those under 50 cm⁻¹ raised to that. The spread is that of the methods with dispersion. It isn't the whole error, since tunnelling, other paths, anharmonic motion and the other atoms' entropy are left out. None is given where a barrier is too low for the theory, or from a molecule that the method binds by under 3kT. They haven't been checked against measurements, and aren't rates of growth or etching.", "tables": [{"of": "From the surface before the step over saddle 2. The products lie above this saddle, so the whole step can be far slower.", "rates": [{"celsius": 25, "log10_per_second": {"r²SCAN+rVV10": -5.9, "rev-vdW-DF2": -5.5, "RPBE": -6.5}, "spread_in_decades": 0.4}, {"celsius": 250, "log10_per_second": {"r²SCAN+rVV10": 2.1, "rev-vdW-DF2": 2.3, "RPBE": 1.7}, "spread_in_decades": 0.2}, {"celsius": 600, "log10_per_second": {"r²SCAN+rVV10": 6.3, "rev-vdW-DF2": 6.5, "RPBE": 6.1}, "spread_in_decades": 0.2}]}, {"of": "Backwards from the path's end over saddle 2.", "rates": [{"celsius": 25, "log10_per_second": {"r²SCAN+rVV10": 11.8, "rev-vdW-DF2": null, "RPBE": null}}]}]}, "notes": ["In the surface after the step the other adsorbed F atoms are in the lowest arrangement that was relaxed for this record, so the energies to the gas include their rearranging.", "In rev-vdW-DF2 the atoms' moments differ much from r²SCAN+rVV10's in the surface before the step, saddle 1, intermediate 1, saddle 2, the path's end and the surface after the step.", "In RPBE the atoms' moments differ much from r²SCAN+rVV10's in the surface before the step, saddle 1, intermediate 1, saddle 2, the path's end and the surface after the step."], "states": {"about": "All of these are r²SCAN+rVV10's, unless a key names another method. An atom's number is its place in the cell, and a bonded neighbour is any atom within about 1.3 times the sum of the covalent radii, which at a saddle can be a mere contact. Energies count from the surface before the step, with any arriving gas far away. An imaginary wavenumber is from DFT's curvature along a direction that the optimiser's model gave, so its size is a lower limit. Atoms' moments are Hirshfeld's. Where a molecule has no bound empty level, its LUMO is a state of its box. A d band's centre is taken from 10 eV below the Fermi level to 5 eV above. The dipole is the whole cell's, and is positive where its positive end is on top.", "in_order": [{"state": "the surface before the step", "is": "a minimum", "energy_eV": 0.0, "lengths_Å": {"Ru65–F69": 4.17, "Al60–F69": 1.75, "Ru52–F69": 2.38}, "bonded_neighbours_Å": {"Ru52": "F69 2.38, Al63 2.46, Al44 2.48, Al58 2.54, Al57 2.58, Al42 2.64, Al60 2.67, Ru54 2.64, Ru36 2.90, Ru37 2.92", "Al60": "F69 1.75, Ru55 2.48, Ru53 2.52, Ru39 2.55, Ru37 2.56, Ru52 2.67, Ru54 2.80, Al45 2.90, Al58 2.97, Al62 3.04", "Ru65": "F66 1.86, F68 2.05, F67 2.07, Ru55 2.33, Ru49 2.36, Al62 2.82, Al63 2.86", "F69": "Al60 1.75, Ru52 2.38"}, "bader_charges_e": {"Ru52": -1.63, "Al60": 2.14, "Ru65": 0.88, "F69": -0.84}, "moments_muB": {"cell": 0.34, "Ru52": -0.21, "Al60": 0.0, "Ru65": 0.02, "F69": -0.01}, "work_function_eV": 6.23, "d_band_centres_from_the_fermi_level_eV": {"Ru52": -1.31, "Ru65": -1.73}, "cell's_moment_by_method_muB": {"r²SCAN+rVV10": 0.3, "rev-vdW-DF2": 0.0, "RPBE": 0.0}, "dipole_e_Å": -0.77}, {"state": "the path's start", "is": "a minimum", "energy_eV": 0.0, "lengths_Å": {"Ru65–F69": 4.17, "Al60–F69": 1.75, "Ru52–F69": 2.38}}, {"state": "saddle 1", "is": "a saddle", "energy_eV": 0.86, "lengths_Å": {"Ru65–F69": 4.05, "Al60–F69": 1.75, "Ru52–F69": 2.36}, "angles_deg": {"Al60–F69–Ru65": 69, "Ru52–F69–Ru65": 143}, "imaginary_wavenumber_per_cm": 149, "bonded_neighbours_Å": {"Ru52": "F69 2.36, Al63 2.45, Al44 2.49, Al58 2.55, Al57 2.55, Al60 2.63, Al42 2.65, Ru54 2.68, Ru36 2.93, Ru37 2.94", "Al60": "F69 1.75, Ru55 2.49, Ru53 2.51, Ru39 2.53, Ru37 2.55, Ru52 2.63, Ru54 2.80, Al45 2.92, Al58 2.94, Al62 3.08", "Ru65": "F66 1.95, F68 2.05, F67 2.07, Ru55 2.24, Ru49 2.48, Al62 2.82, Al63 2.86", "F69": "Al60 1.75, Ru52 2.36"}, "bader_charges_e": {"Ru52": -1.66, "Al60": 2.17, "Ru65": 0.84, "F69": -0.84}, "moments_muB": {"cell": 0.76, "Ru52": -0.22, "Al60": 0.0, "Ru65": 0.1, "F69": -0.01}, "work_function_eV": 5.78, "dipole_e_Å": -0.52}, {"state": "intermediate 1", "is": "a minimum", "energy_eV": 0.65, "lengths_Å": {"Ru65–F69": 4.01, "Al60–F69": 1.74, "Ru52–F69": 2.38}, "bonded_neighbours_Å": {"Ru52": "F69 2.38, Al63 2.46, Al44 2.49, Al58 2.54, Al57 2.55, Al42 2.65, Al60 2.67, Ru54 2.66, Ru36 2.92, Ru37 2.93", "Al60": "F69 1.74, Ru55 2.49, Ru53 2.51, Ru39 2.53, Ru37 2.56, Ru52 2.67, Ru54 2.80, Al45 2.90, Al58 2.96, Al62 3.09", "Ru65": "F68 2.05, F67 2.07, F66 2.12, Ru55 2.29, Ru49 2.48, Al62 2.85, Al63 2.88", "F69": "Al60 1.74, Ru52 2.38"}, "bader_charges_e": {"Ru52": -1.66, "Al60": 2.15, "Ru65": 0.76, "F69": -0.84}, "moments_muB": {"cell": 1.01, "Ru52": -0.22, "Al60": 0.0, "Ru65": 0.83, "F69": -0.01}, "work_function_eV": 5.43, "dipole_e_Å": -0.33, "other_bonds_since_the_reactants": "Ru49–F66 formed"}, {"state": "saddle 2", "is": "a saddle", "energy_eV": 1.11, "lengths_Å": {"Ru65–F69": 2.59, "Al60–F69": 1.74, "Ru52–F69": 3.71}, "angles_deg": {"Al60–F69–Ru65": 103, "Ru52–F69–Ru65": 134}, "imaginary_wavenumber_per_cm": 111, "bonded_neighbours_Å": {"Ru52": "Al58 2.51, Al44 2.52, Al63 2.53, Al57 2.60, Al60 2.61, Al42 2.63, Ru54 2.67, Ru37 2.87, Ru36 2.90", "Al60": "F69 1.74, Ru55 2.60, Ru53 2.60, Ru52 2.61, Ru54 2.71, Ru39 2.72, Ru37 2.76, Al58 2.96, Al62 3.16", "Ru65": "F66 1.98, F67 2.04, F68 2.10, Ru55 2.33, Ru49 2.58, Al62 2.73, Al63 3.12", "F69": "Al60 1.74"}, "bader_charges_e": {"Ru52": -1.92, "Al60": 2.03, "Ru65": 0.9, "F69": -0.87}, "moments_muB": {"cell": -0.65, "Ru52": -0.59, "Al60": 0.0, "Ru65": -0.01, "F69": 0.0}, "work_function_eV": 5.48, "dipole_e_Å": -0.36, "other_bonds_since_the_reactants": "Ru49–F66 formed"}, {"state": "the path's end", "is": "a minimum", "energy_eV": 1.04, "lengths_Å": {"Ru65–F69": 2.21, "Al60–F69": 1.81, "Ru52–F69": 3.98}, "bonded_neighbours_Å": {"Ru52": "Al58 2.50, Al44 2.53, Al63 2.56, Al57 2.62, Al60 2.63, Al42 2.64, Ru54 2.66, Ru37 2.84, Ru36 2.93", "Al60": "F69 1.81, Ru55 2.58, Ru53 2.60, Ru52 2.63, Ru54 2.71, Ru39 2.78, Ru37 2.82, Al58 3.01, Al62 3.15", "Ru65": "F66 1.96, F67 2.03, F68 2.12, F69 2.21, Ru55 2.42, Ru49 2.61, Al62 2.68", "F69": "Al60 1.81, Ru65 2.21"}, "bader_charges_e": {"Ru52": -1.88, "Al60": 1.93, "Ru65": 0.92, "F69": -0.84}, "moments_muB": {"cell": -1.12, "Ru52": -0.66, "Al60": 0.0, "Ru65": -0.06, "F69": 0.0}, "work_function_eV": 5.4, "dipole_e_Å": -0.31, "other_bonds_since_the_reactants": "Ru49–F66 formed"}, {"state": "the surface after the step", "is": "a minimum", "bonded_neighbours_Å": {"Ru52": "Al60 2.49, Al42 2.54, Al58 2.59, Al44 2.59, Al57 2.60, Al63 2.72, Ru50 2.77, Ru37 2.94, Ru36 2.95, Ru54 3.11", "Al60": "Ru52 2.49, Ru54 2.49, Ru37 2.54, Ru39 2.54, Ru53 2.55, Ru55 2.55, Al44 2.85, Al58 2.97, Al62 2.97, Al45 3.04"}, "bader_charges_e": {"Ru52": -1.62, "Al60": 1.83}, "moments_muB": {"cell": -0.46, "Ru52": -0.38, "Al60": 0.01}, "work_function_eV": 5.26, "cell's_moment_by_method_muB": {"r²SCAN+rVV10": 0.5, "rev-vdW-DF2": 0.0, "RPBE": 0.0}, "dipole_e_Å": -0.23}, {"state": "the leaving gas", "is": "a molecule of RuF₄", "lengths_Å": {"Ru65–F69": 1.85}, "bonded_neighbours_Å": {"Ru65": "F66 1.85, F67 1.85, F68 1.85, F69 1.85", "F69": "Ru65 1.85"}, "bader_charges_e": {"Ru65": 2.17, "F69": -0.54}, "moments_muB": {"molecule": 4.0, "Ru65": 3.05, "F66": 0.24, "F67": 0.24, "F68": 0.24}, "homo_lumo_gap_eV": {"r²SCAN+rVV10": 1.55}}]}, "structures": {"about": "Positions in Å of the reacting groups and the atoms that hold them, with the vacuum along +z. The minima and saddles are r²SCAN+rVV10's. The slab is periodic in its plane, so two bonded atoms may be printed a cell apart.", "the path's start": "Ru49 2.94 4.20 12.23; Ru52 3.18 8.39 12.24; Ru55 0.08 4.22 12.19; Al60 -1.53 2.34 12.33; Al62 1.48 1.90 12.43; Al63 1.56 6.56 12.43; Ru65 1.46 4.20 14.06; F66 1.45 4.18 15.92; F67 1.40 2.13 14.19; F68 1.55 6.25 14.20; F69 -1.58 1.35 13.77", "saddle 1": "Ru49 2.99 4.20 12.30; Ru52 3.18 8.40 12.26; Ru55 0.00 4.25 12.19; Al60 -1.54 2.30 12.31; Al62 1.52 1.94 12.41; Al63 1.59 6.54 12.42; Ru65 1.23 4.22 14.06; F66 2.93 4.09 15.01; F67 1.19 2.16 14.17; F68 1.46 6.25 14.19; F69 -1.63 1.38 13.79", "saddle 2": "Ru49 2.93 4.18 12.42; Ru52 3.14 8.41 12.23; Ru55 0.15 4.11 12.02; Al60 -1.54 2.24 12.64; Al62 1.59 1.84 12.46; Al63 1.54 6.47 12.46; Ru65 1.05 3.90 14.16; F66 2.97 4.16 14.56; F67 1.37 1.89 14.26; F68 1.15 6.00 14.16; F69 -1.19 2.61 14.30", "the path's end": "Ru49 2.91 4.18 12.43; Ru52 3.15 8.45 12.24; Ru55 0.16 4.08 11.96; Al60 -1.51 2.27 12.72; Al62 1.60 1.83 12.49; Al63 1.54 6.47 12.47; Ru65 1.02 3.81 14.21; F66 2.91 4.23 14.56; F67 1.42 1.83 14.31; F68 1.04 5.93 14.13; F69 -0.96 2.86 14.34"}, "notes_on_the_results": {"doubts": ["In r²SCAN+rVV10 this slab is slightly lower with weak magnetic moments, which may be an artefact of the functional.", "The single point of the lowest adsorbed product has a force of 0.14 eV/Å, where the run that made its structure had 0.03.", "The program warned of the electronic state or energy of intermediate 1 (unconfirmed state)."]}, "run_times": ["search for an adatom's site with the learned potential PET-MAD and D3(BJ), 2 runs (72 atoms): 470 to 615 s each on 16 vCPUs (Intel Xeon).", "r²SCAN+rVV10 relaxation, with the learned potential PET-MAD choosing the steps, 15 runs (67 to 72 atoms): 407 to 2,152 s each on 16 vCPUs (AMD EPYC, AMD EPYC 9755, Intel Xeon, Intel Xeon 6975P-C).", "r²SCAN+rVV10 single point, with a search for lower electronic states, 20 runs (67 to 72 atoms): 886 to 3,519 s each on 16 vCPUs (AMD EPYC, AMD EPYC 9755, AMD EPYC 9R45, Intel Xeon, Intel Xeon 6975P-C, Intel Xeon Platinum 8488C).", "r²SCAN+rVV10 relaxations of a molecule in the DFT code, from several shapes and spins (5 atoms): 1,637 s on 8 vCPUs (AMD EPYC).", "starts for a second search with the learned potential PET-MAD and D3(BJ), 2 runs (72 atoms): 404 to 410 s each on 8 vCPUs (AMD EPYC).", "searches for saddles and their ends with a learned potential, and not DFT, 7 runs (72 atoms): 27 to 166 s each on one shared H100.", "single points on a second search's paths with the learned potential PET-MAD and D3(BJ), 2 runs (72 atoms): 40 to 55 s each on 4 vCPUs (AMD EPYC).", "search for the step's paths with the learned potential PET-MAD and D3(BJ), 2 runs (72 atoms): 1,091 to 2,632 s each on 16 vCPUs (AMD EPYC).", "r²SCAN+rVV10 search for saddles and their ends in the DFT code, with the learned potential PET-MAD choosing the steps (72 atoms): 10,529 s on 16 vCPUs (AMD EPYC).", "relaxations with the learned potential PET-MAD and D3(BJ) (67 atoms): 569 s on 8 vCPUs (Intel Xeon).", "r²SCAN+rVV10 relaxation of a molecule in the DFT code, with the learned potential PET-MAD choosing the steps, 2 runs (5 atoms): 95 to 182 s each on 8 vCPUs (AMD EPYC, Intel Xeon).", "r²SCAN+rVV10 single point of a molecule in the DFT code, with a search for lower electronic states, 2 runs (5 atoms): 27 to 46 s each on 8 vCPUs (AMD EPYC, AMD EPYC 9755).", "rev-vdW-DF2 single point of a molecule in the DFT code, with a search for lower electronic states (5 atoms): 34 s on 8 vCPUs (AMD EPYC).", "RPBE single point of a molecule in the DFT code, with a search for lower electronic states (5 atoms): 21 s on 8 vCPUs (AMD EPYC).", "rev-vdW-DF2 single point, with a search for lower electronic states, 3 runs (72 atoms): 290 to 566 s each on 16 vCPUs (AMD EPYC, Intel Xeon).", "RPBE single point, with a search for lower electronic states, 3 runs (72 atoms): 501 to 976 s each on 16 vCPUs (Intel Xeon).", "rev-vdW-DF2 single points on 4 structures in the DFT code, with a search for lower electronic states (72 atoms): 2,411 s on 16 vCPUs (Intel Xeon).", "RPBE single points on 4 structures in the DFT code, with a search for lower electronic states (72 atoms): 1,063 s on 16 vCPUs (Intel Xeon).", "r²SCAN+rVV10 force constants by finite differences in the DFT code, 6 runs (67 to 72 atoms): 1,349 to 5,051 s each on 16 vCPUs (AMD EPYC, Intel Xeon).", "r²SCAN+rVV10 force constants by finite differences in the DFT code (5 atoms): 319 s on 8 vCPUs (AMD EPYC).", "search for paths from an adatom's other sides with the learned potential PET-MAD and D3(BJ) (72 atoms): 1,082 s on 16 vCPUs (Intel Xeon).", "relaxations with a learned potential, and not DFT (72 atoms): 1 s on one shared H100."]}